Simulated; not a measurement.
{"formula": "CeBr2F", "space_group": "R3m", "property": "band gap", "method": {"name": "HSE06, without phonons or spin–orbit coupling", "program": "dft", "known_error": "We have no test on such magnets, and in our tests on 44 magnetic insulators of 3d metals HSE06 missed the measured gap by 0.7 eV on average."}, "notes": ["The least direct gap is taken within one spin.", "Coordinates of k are in the reciprocal axes of the conventional cell.", "The remaining notes are on the crystal's structure and ground state.", "r²SCAN leaves the 4f electron of trivalent Ce at the Fermi level, which can make an insulator a metal. A partly filled 4f shell has several states in r²SCAN, and a calculation can end in one that is up to 0.1 eV per atom above the lowest.", "r²SCAN+rVV10 can choose the wrong magnetic order, or give one to a crystal that really has none."], "caution": "The crystal's structure or ground state is in some doubt; see the notes after the results.", "structure": {"cell": {"a": 4.159, "c": 20.989}, "sites": [["Ce", "3a", 0, 0, 0], ["Br", "3a", 0, 0, 0.2401], ["Br", "3a", 0, 0, 0.4265], ["F", "3a", 0, 0, 0.6666]], "relaxed_in": "r²SCAN+rVV10", "starting_structure": "a calculated one from the Alexandria database"}, "values": {"band_gap_eV": 4.26, "gap_type": "indirect", "valence_top_at": "zone-boundary point k = (0.5, 0, 0.5)", "conduction_bottom_at": "zone-boundary point k = (0, 0, 1.5)", "least_direct_gap_eV": 4.38, "least_direct_gap_at": "zone-boundary point k = (0, 0, 1.5)"}, "ground_state": {"method": "r²SCAN+rVV10", "program": "dft", "energy_above_hull_meV_per_atom": 0, "band_gap_eV": 0.91, "magnetic_order": "ferromagnetic", "kind_of_order_is_decided_in_this_method": false}, "notes_on_the_results": {"notes": ["Both edges belong to the majority spin.", "The remaining notes are on the crystal's structure and ground state.", "The crystal's relaxation began in space group Cm with 4 atoms in the primitive cell, and ended within 0.03 Å of the higher symmetry of space group R3m.", "The magnetic order is undecided, since the lowest states are too close to rank with confidence.", "The gap depends on the order: in r²SCAN+rVV10 and on the same k-points, another state, with opposed spins and no net moment, has a gap that is 0.07 eV wider."]}, "run_times": {"this_property": ["HSE06 single point with band energies (4 atoms, 64 k-points, bands at 4 k-points, spin-polarised): 3.0 min on 16 vCPUs (Intel Xeon)."]}}